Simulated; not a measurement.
{"formula": "YGe", "space_group": "Cmcm", "property": "magnetic moments under pressure", "method": {"name": "r²SCAN, from cells of slightly less and more volume with the shape and atoms relaxed, at 0 K", "program": "dft", "known_error": "In our tests of r²SCAN on three strongly magnetic metals, the net moment's fall with pressure was within 12% of the measured one in two of them, but three times too small in YFe₂, and in 29 crystals whose d ln m/d ln V was 1 or more, another meta-GGA found no magnetic order in half, and typically differed by a factor of two in the rest."}, "notes": ["The remaining notes are on the crystal's structure and ground state.", "A crystal with this formula and space group has been made, but this one began from another, predicted structure, and needn't have the same arrangement of atoms."], "caution": "The crystal's structure or ground state is in some doubt; see the notes after the results.", "structure": {"cell": {"a": 4.314, "b": 13.108, "c": 6.464}, "sites": [["Y", "4c", 0, 0.0469, 0.25], ["Y", "4c", 0, 0.7769, 0.25], ["Ge", "8f", 0, 0.3975, 0.0471]], "relaxed_in": "r²SCAN", "starting_structure": "a calculated one from the Alexandria database"}, "values": {"log_moment_slope_with_log_volume": 2.37, "hydrostatic_bulk_modulus_GPa": 81.8}, "ground_state": {"method": "r²SCAN", "program": "dft", "energy_above_hull_meV_per_atom": 28, "magnetic_order": "ferromagnetic", "kind_of_order_is_decided_in_this_method": false}, "notes_on_the_results": {"notes": ["With 2% less and more volume (steps of 0.02 in ln V), and the shape and atoms relaxed, in the same magnetic order, the pressure changes by +1.70 and −1.57 GPa, which is a bulk modulus of 81.8 GPa. Each 1% of volume changes a by 0.28%, b by 0.41% and c by 0.32%.", "The integral of the spin density's size, which is 0.06 μB per atom, changes by −4.95% when squeezed and by +4.54% when stretched, so d ln m/d ln V is 2.37. The net moment changes by −0.004 and +0.004 μB per formula unit.", "The remaining notes are on the crystal's structure and ground state.", "The crystal lies 28 meV per atom above another structure of this formula, one from the Materials Project in space group Cmcm too but with its atoms arranged differently.", "DFT often gives a metal weak moments that the real one lacks, so this one's may not be real."]}, "run_times": {"this_property": ["r²SCAN relaxation in a fixed cell, 8 runs (8 atoms, 480 k-points, spin-polarised): from 12 s (1 step) to 60 s (3 steps) on 16 vCPUs, summing to 4.6 min."]}}